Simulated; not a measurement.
{"formula": "La2Mg6Ag3", "space_group": "P-62m", "property": "Bader charges", "method": {"name": "r²SCAN, with Bader's analysis of the density", "program": "our DFT code", "known_error": "In our tests on over 100 crystals, our DFT code's and VASP's mean charges of an element differed by 0.01 e in the median, and by about 0.3 e at most, in perchlorates, where our DFT code's match a calculation with all the electrons."}, "notes": ["A Bader charge is not an oxidation state: in a salt it's usually smaller, and in an alloy it also counts how the atoms share the space.", "Our own script averages the atoms' charges, and gives any maximum of the density on a bond between two like atoms of a non-metal or metalloid to those atoms.", "Electrons between the atoms, as in an electride, count as an atom's unless the density has a maximum there."], "caution": "Some of these results are doubtful; see the notes after them.", "structure": {"cell": {"a": 8.589, "c": 4.305}, "sites": [["La", "2c", "1/3", "2/3", 0], ["Mg", "3f", 0.2023, 0, 0], ["Mg", "3g", 0.7074, 0, 0.5], ["Ag", "3g", 0.39, 0, 0.5]], "relaxed_in": "r²SCAN", "starting_structure": "a calculated one from the Alexandria database"}, "values": {"mean_charges_e": {"La": 1.41, "Mg": null, "Ag": -2.56}, "mean_basin_volumes_Å3": {"La": 26.9, "Mg": 13.9, "Ag": 43.7}, "electrons_outside_the_atoms_per_formula_unit": null}, "ground_state": {"method": "r²SCAN", "program": "our DFT code", "energy_above_hull_meV_per_atom": 100, "magnetic_order": "ferromagnetic", "kind_of_order_is_decided_in_this_method": false}, "notes_on_the_results": {"notes": ["The density has maxima away from the nuclei, whose 0.60 electrons per formula unit belong to no atom.", "Some are so faint that a small change of the density could remove them. Mg has +0.91 e with them and about +0.81 without, so its charge is not settled.", "The basins leave out 2% of the cell, where the density is under 0.001 electrons per bohr³ or belongs to no atom.", "The remaining notes are on the crystal's structure and ground state.", "The magnetic order is undecided, since the lowest states are too close to rank with confidence. DFT often gives a metal weak moments that the real one lacks, so this one's may not be real."]}, "run_times": {"this_property": ["Our DFT code, r²SCAN single point with Bader charges (11 atoms, 432 k-points, spin-polarised): 43 s on 16 vCPUs (AMD EPYC)."]}}